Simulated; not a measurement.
{"subject": "A step of wet etching: the Si–O bond of Si(CH₃)₃–OSi(OH)₃, attacked in water by H₃PO₄, with 3 further water molecules", "context": "The cluster is a free molecule that stands for one site of a silylated oxide or low-k film, with no lattice to hold it. The etchant is met in hot phosphoric acid. Clusters and etchants are crossed systematically, so this needn't be a workable etch, and one step's rate isn't a film's etch rate.", "cluster_smiles": "C[Si:1](C)(C)[O:2][Si](O)(O)O", "etchant_smiles": "[OH:3]P(O)(O)=O", "numbered_atoms": "1 is the centre, 2 leaves it, and 3 or an atom like it attacks. Protons on N, O, S and halogens are free to move, so the names are of the starting forms.", "total_charge": 0, "method": {"search": "A learned potential (OrbMol-v2), with a correction for the solvent that we fitted to DFT, searched at random for the complexes, intermediates and saddles, with protons passing directly or by way of the other molecules. It kept only paths on which the named etchant breaks the named bond, though a water may bind the centre too, and which leave the cluster's other bonds whole. So an attack by another of the molecules, on another bond or on a capping group may be faster. Most of that search ran on a quicker network that we taught to copy the potential, which then refined the lowest. All structures are closed shells, so no path by way of radicals, or of the solid's own electrons and holes, was searched.", "structures_and_vibrations": "B3LYP-D4 in PySCF, in a C-PCM continuum of water with SMD's radii (but at least 2 Å for metals), then converged the lowest candidates, followed each saddle downhill to both its ends by relaxations in short steps, and gave the vibrations, by differences of its forces. Its basis is def2-SVP on H to F, and def2-TZVP on heavier atoms without the main groups' f functions, with diffuse functions on N, chalcogens and halogens. Every structure, vibration and energy here is from DFT or beyond. ", "energies": "Final energies are single points by PySCF, in the def2-TZVPD basis with density fitting, in SMD's continuum of water at 25 °C, with SMD18's radii for Br and I and at least 2 Å for each metal. Elements past Kr have def2's scalar-relativistic core potentials, and there is no other relativity, no spin–orbit coupling and no counterpoise correction. The second continuum is C-PCM, with 1.2 times the van der Waals radii (1.32 Å for H, and at least 2.4 Å for metals) and no surface tensions. The values in a vacuum are on the same structures. There most ions with two or more negative charges don't bind their last electrons, which only the basis holds in. CCSD(T) is a composite estimate of its basis limit in a vacuum, with ωB97M-V's solvation energy added: Hartree–Fock in quadruple zeta, MP2's correlation extrapolated from triple and quadruple zeta (both by PySCF), and Psi4's DLPNO-CCSD(T) less its local MP2 in triple zeta, with its normal cut-offs, but for a tight one on pairs and looser ones on triples. The bases are jun-cc-pV(n+d)Z for H, B to F and Al to Cl, cc-pwCVnZ for the d block, and aug-cc-pwCVnZ less its highest diffuse shell for the heavier p block, with core potentials from Cu on. The d block's outer cores and the heavier p block's d shells are correlated, and other cores are frozen. On 14 small reactions of ours, the local approximation was 0.014 eV (0.6% of their mean size) from canonical CCSD(T) on average, and at most 0.04 eV (3%), and bound every complex a little too weakly.", "charges_and_bond_orders": "Charges, Wiberg's bond orders (both in intrinsic atomic orbitals) and frontier levels are ωB97M-V's in SMD. Atoms are numbered by their lines in that point's own structure, and angles are in degrees.", "free_energies": "A free energy adds to each method's energy the zero-point and thermal terms of a rigid rotor and harmonic oscillator, with Grimme's free-rotor entropy for soft modes, at 1 mol/L. Each state is the lowest arrangement that was found for it, with no symmetry number or entropy of conformers, so values are for one bond. Changes of conformer and of hydrogen bonds, the moves of protons away from an intermediate's centre or within the reactants' and products' complexes, and a metal's uptake of water are all taken to be fast.", "barriers_and_rates": "The barrier is the largest rise in free energy along the path, from the separate reactants, their complex, or any intermediate that is reached before that rise's top. B3LYP-D4, with estimated thermal terms, judges which minima off the path are so reached. But where such a minimum seemed deep enough to raise the barrier, and its way in lay within about 30 kJ/mol of that top, ωB97M-V at 25 °C settles it for all methods. Every method's barrier is along the path that is lowest by ωB97M-V, which needn't be its own lowest. Rates are Eyring's, with no tunnelling or recrossing. The continuum is that of pure water at 25 °C at every temperature, which is a rough stand-in for a hot or concentrated bath, and its own entropy is counted in the energy. Bringing molecules together costs a gas's entropy here, so a barrier from the separate reactants probably grows too fast with temperature, by roughly 15 kJ/mol in 100 K, and these rates give no reliable activation energy."}, "known_errors": "These calculations missed their check against measurements, in every method. On 31 measured rates of molecules in water, ωB97M-V's barriers are 13 kJ/mol (17%) off on average, which is over a hundredfold in rate. It orders 49 of 53 clearly different pairs of molecules' rates rightly, but its differences are about as far off as the measured ones are large. Against 19 etch rates of Si, Ge and their compounds, each taken as one site's barrier, it's 27 kJ/mol (30%) off, and orders only 16 of 21 clear pairs rightly, so it doesn't predict selectivities. Its 22 activation energies are 30 kJ/mol (51%) too low on average. No molecule tested an oxidation, fluoride's attack on Si, or any bond of Si or Ge but Si–O, and nothing tested HfO₂, ZrO₂, a low-k film or any III–V compound but AlN. For Si–O bonds, ωB97M-V's barriers are 13 kJ/mol (19%) too high on average for four methylsiloxanes with H₃O⁺ and OH⁻, but 30 (30%) too low against six etch rates of silica. In our own tests, three new searches in place of the one, with an earlier and less thorough way of following them up, moved 102 barriers by 4 kJ/mol (6%) on average, 13 of them by over 10, and by at most 26. Converging and vibrating the structures again in a triple-zeta basis on every atom moved 21 smaller cases' barriers by 1.2 kJ/mol (1.4%) on average, and by at most 4. The forces leave out the grid's response. Adding it, on a finer grid, moved 34 structures' free energies by 0.3 kJ/mol on average (0.4% of a typical barrier), and by at most 3.", "separate_reactants": {"about": "The zero of every level is the cluster alone at 1 mol/L, and the etchant together with its waters at 1 mol/L, each in the continuum.", "cluster": {"centre": "Si2", "centre's_charge": 1.6, "centre's_neighbours": [{"atoms": "Si2–O5", "group": "O(Si), which leaves", "length_ang": 1.676, "bond_order": 0.69, "charge": -1.01, "hydrogen_bonds_accepted": 0}, {"atoms": "Si2–C1", "group": "CH₃", "length_ang": 1.861, "bond_order": 0.84, "charge": -0.91, "angle_from_the_leaving_atom": 106}, {"atoms": "Si2–C3", "group": "CH₃", "length_ang": 1.864, "bond_order": 0.83, "charge": -0.92, "angle_from_the_leaving_atom": 108}, {"atoms": "Si2–C4", "group": "CH₃", "length_ang": 1.864, "bond_order": 0.83, "charge": -0.92, "angle_from_the_leaving_atom": 108}], "highest_filled_eV": -10.325, "lowest_empty_eV": 0.655, "imaginary_modes_counted_as_real_per_cm": ["32i"]}, "etchant_with_its_waters": {"molecules": "H₃PO₄ + 3 H₂O", "highest_filled_eV": -11.023, "imaginary_modes_counted_as_real_per_cm": ["14i"]}}, "mechanism": "direct: no adduct of the new group was found to lie on the path", "lowest_path_found": [{"point": "the reactants' complex", "molecules": "Si₂C₃H₁₂O₄ + H₃PO₄ + 3 H₂O", "free_energy_at_25_C_kJ_per_mol": {"ωB97M-V": 15.8, "PBE0-D3(BJ)": 8.2, "r²SCAN-D4": 6.9, "LC-ωPBE-D3(BJ)": 15.5, "ωB97M-V in C-PCM": 16.0}, "energy_without_thermal_terms_by_ωB97M-V_kJ_per_mol": -58.6, "centre": "Si2", "centre's_charge": 1.58, "centre's_neighbours": [{"atoms": "Si2–O5", "group": "O(Si), which leaves", "length_ang": 1.691, "bond_order": 0.67, "charge": -1.0, "hydrogen_bonds_accepted": 1}, {"atoms": "Si2–C1", "group": "CH₃", "length_ang": 1.861, "bond_order": 0.85, "charge": -0.9, "angle_from_the_leaving_atom": 106}, {"atoms": "Si2–C3", "group": "CH₃", "length_ang": 1.861, "bond_order": 0.83, "charge": -0.91, "angle_from_the_leaving_atom": 109}, {"atoms": "Si2–C4", "group": "CH₃", "length_ang": 1.863, "bond_order": 0.83, "charge": -0.91, "angle_from_the_leaving_atom": 108}]}, {"point": "saddle 1", "what": "Between the two ends of its descents, Si2–O14 forms, Si2–O5 breaks and H33 moves from O15 to O5.", "unstable_mode_per_cm": "573i", "that_mode_mostly_changes": ["O5–H33", "O15–H33"], "free_energy_at_25_C_kJ_per_mol": {"ωB97M-V": 102.8, "PBE0-D3(BJ)": 107.2, "r²SCAN-D4": 102.5, "LC-ωPBE-D3(BJ)": 106.0, "ωB97M-V in C-PCM": 108.1}, "energy_without_thermal_terms_by_ωB97M-V_kJ_per_mol": 40.6, "centre": "Si2", "centre's_charge": 1.49, "centre's_neighbours": [{"atoms": "Si2–O5", "group": "O(Si), which leaves", "length_ang": 1.98, "bond_order": 0.36, "charge": -0.95, "hydrogen_bonds_accepted": 1}, {"atoms": "Si2–C1", "group": "CH₃", "length_ang": 1.886, "bond_order": 0.85, "charge": -0.87, "angle_from_the_leaving_atom": 89}, {"atoms": "Si2–C3", "group": "CH₃", "length_ang": 1.871, "bond_order": 0.86, "charge": -0.88, "angle_from_the_leaving_atom": 97}, {"atoms": "Si2–C4", "group": "CH₃", "length_ang": 1.882, "bond_order": 0.85, "charge": -0.87, "angle_from_the_leaving_atom": 87}, {"atoms": "Si2–O14", "group": "O(P)", "length_ang": 2.003, "bond_order": 0.35, "charge": -0.99, "hydrogen_bonds_accepted": 0, "angle_from_the_leaving_atom": 173}], "other_changing_bonds": [{"atoms": "O5–H33", "length_ang": 1.259, "bond_order": 0.37}, {"atoms": "O15–H33", "length_ang": 1.169, "bond_order": 0.46}]}, {"point": "the products' complex", "molecules": "SiC₃H₁₁PO₄ + SiH₄O₄ + 3 H₂O", "free_energy_at_25_C_kJ_per_mol": {"ωB97M-V": 14.8, "PBE0-D3(BJ)": 6.9, "r²SCAN-D4": 7.1, "LC-ωPBE-D3(BJ)": 11.4, "ωB97M-V in C-PCM": 20.2}, "energy_without_thermal_terms_by_ωB97M-V_kJ_per_mol": -55.8, "centre": "Si2", "centre's_charge": 1.57, "centre's_neighbours": [{"atoms": "Si2–O5", "group": "OH(Si), which leaves", "length_ang": 5.351, "bond_order": 0, "charge": -0.94, "hydrogen_bonds_accepted": 0}, {"atoms": "Si2–C1", "group": "CH₃", "length_ang": 1.855, "bond_order": 0.86, "charge": -0.9}, {"atoms": "Si2–C3", "group": "CH₃", "length_ang": 1.857, "bond_order": 0.85, "charge": -0.91}, {"atoms": "Si2–C4", "group": "CH₃", "length_ang": 1.857, "bond_order": 0.85, "charge": -0.91}, {"atoms": "Si2–O14", "group": "O(P)", "length_ang": 1.721, "bond_order": 0.62, "charge": -0.95, "hydrogen_bonds_accepted": 1}], "imaginary_modes_counted_as_real_per_cm": ["20i"]}], "barrier": {"at_25_C_kJ_per_mol": {"ωB97M-V": 102.8, "PBE0-D3(BJ)": 107.2, "r²SCAN-D4": 102.5, "LC-ωPBE-D3(BJ)": 106.0, "ωB97M-V in C-PCM": 108.1}, "range_over_the_methods_kJ_per_mol": 5.6, "that_range_as_percent_of_ωB97M-V's_barrier": 5, "by_ωB97M-V_it_runs": "from the separate reactants to saddle 1", "its_parts_by_ωB97M-V_kJ_per_mol": {"energy_in_a_vacuum": -20.1, "the_continuum": 60.7, "zero_point_energy": 3.3, "thermal_enthalpy": -1.4, "minus_T_times_entropy": 60.3}, "the_same_rise_by_the_structures'_B3LYP-D4_kJ_per_mol": 111.0}, "rates": [{"celsius": 25, "barrier_by_ωB97M-V_kJ_per_mol": 102.8, "log10_of_the_rate_per_second_with_1_mol_per_L_of_etchant": {"ωB97M-V": -5.2, "PBE0-D3(BJ)": -6.0, "r²SCAN-D4": -5.2, "LC-ωPBE-D3(BJ)": -5.8, "ωB97M-V in C-PCM": -6.1}, "log10_of_the_dilute_rate_constant_from_the_separate_reactants_by_ωB97M-V_L_per_mol_s": -5.2}, {"celsius": 80, "barrier_by_ωB97M-V_kJ_per_mol": 114.1, "log10_of_the_rate_per_second_with_1_mol_per_L_of_etchant": {"ωB97M-V": -4.0, "PBE0-D3(BJ)": -4.7, "r²SCAN-D4": -4.0, "LC-ωPBE-D3(BJ)": -4.5, "ωB97M-V in C-PCM": -4.8}}, {"celsius": 160, "barrier_by_ωB97M-V_kJ_per_mol": 130.5, "log10_of_the_rate_per_second_with_1_mol_per_L_of_etchant": {"ωB97M-V": -2.8, "PBE0-D3(BJ)": -3.3, "r²SCAN-D4": -2.7, "LC-ωPBE-D3(BJ)": -3.2, "ωB97M-V in C-PCM": -3.4}}], "net_reaction": {"about": "That bond's reaction with the neutral reagent, between separate molecules in the continuum with no explicit water, each at 1 mol/L but for water, which is pure. Against eight measured equilibria, ωB97M-V's net reactions are 28 kJ/mol (109%) too favourable for the four in which HF replaces a borate's OH, and 6 (47%) off on average for the rest.", "smiles": "C[Si](C)(C)O[Si](O)(O)O + O=P(O)(O)O >> C[Si](C)(C)OP(=O)(O)O + O[Si](O)(O)O", "free_energy_at_25_C_kJ_per_mol": {"ωB97M-V": -4.2, "PBE0-D3(BJ)": -4.5, "r²SCAN-D4": -3.4, "LC-ωPBE-D3(BJ)": -5.2, "CCSD(T)": -4.0, "ωB97M-V in C-PCM": -1.3}, "energy_without_thermal_terms_by_ωB97M-V_kJ_per_mol": -4.3}, "starts_in_the_search": 9040, "series": ["Si–OSi(OH)₃, with OH or CH₃ on the centre, in which what changes is the number of CH₃ groups on the centre", "Si(CH₃)₃–OSi(OH)₃ with each etchant"], "structures_ang": {"the separate cluster": ["C 0.528 1.488 2.069", "Si 0.647 0.422 0.548", "C 1.447 1.340 -0.864", "C 1.530 -1.180 0.903", "O -0.928 0.057 0.106", "Si -1.859 -0.747 -0.932", "O -2.754 -1.910 -0.203", "O -0.844 -1.360 -2.069", "O -3.027 0.198 -1.583", "H 0.018 0.955 2.888", "H -0.031 2.415 1.860", "H 1.535 1.771 2.421", "H 0.890 2.262 -1.099", "H 1.481 0.718 -1.773", "H 2.481 1.623 -0.605", "H 1.024 -1.739 1.708", "H 1.561 -1.822 0.007", "H 2.569 -0.990 1.221", "H -2.290 -2.606 0.285", "H -1.220 -1.874 -2.798", "H -2.757 0.979 -2.088"], "the reactants' complex": ["C 1.997 -2.010 -0.992", "Si 2.115 -0.376 -0.110", "C 1.864 1.042 -1.289", "C 3.720 -0.208 0.819", "O 0.865 -0.364 1.029", "Si 0.224 0.654 2.136", "O -1.256 0.109 2.554", "O 0.184 2.192 1.590", "O 1.212 0.588 3.439", "O -2.536 -2.312 -0.240", "P -2.785 -0.845 -0.688", "O -4.165 -0.880 -1.468", "O -1.645 -0.521 -1.707", "O -2.920 0.147 0.418", "O -0.495 -2.785 1.189", "O -1.998 2.682 0.041", "O -1.595 1.911 -2.537", "H 2.791 -2.081 -1.754", "H 2.119 -2.856 -0.296", "H 1.025 -2.118 -1.501", "H 2.639 1.019 -2.073", "H 0.880 0.972 -1.777", "H 1.927 2.013 -0.772", "H 3.842 -1.022 1.552", "H 3.763 0.751 1.362", "H 4.575 -0.242 0.123", "H -1.929 0.073 1.829", "H -0.584 2.459 1.025", "H 1.044 1.189 4.180", "H -1.692 -2.507 0.330", "H -4.187 -1.448 -2.259", "H -1.602 0.443 -2.060", "H 0.048 -1.963 1.153", "H 0.059 -3.475 0.794", "H -2.607 3.388 0.310", "H -2.474 1.830 0.203", "H -1.696 2.380 -1.672", "H -0.726 2.174 -2.878"], "saddle 1": ["C 0.103 -1.195 0.911", "Si -0.244 0.658 0.828", "C -1.718 1.305 1.779", "C 0.757 1.993 -0.044", "O -1.187 0.369 -0.888", "Si -2.718 -0.001 -1.283", "O -2.750 -0.716 -2.755", "O -3.305 -0.960 -0.089", "O -3.718 1.297 -1.359", "O 2.930 1.748 3.511", "P 2.382 0.529 2.626", "O 2.541 -0.770 3.552", "O 3.220 0.291 1.417", "O 0.913 0.853 2.452", "O 0.578 -0.361 -2.385", "O -0.714 -2.556 -3.231", "O 2.889 -0.658 -1.144", "H -0.069 -1.543 1.941", "H -0.538 -1.777 0.236", "H 1.149 -1.424 0.665", "H -2.492 1.724 1.121", "H -2.179 0.506 2.383", "H -1.394 2.099 2.469", "H 1.256 2.656 0.676", "H 1.529 1.570 -0.703", "H 0.084 2.598 -0.670", "H -2.091 -1.419 -2.951", "H -4.238 -1.220 -0.121", "H -3.582 1.948 -2.063", "H 3.880 1.695 3.712", "H 1.993 -0.762 4.355", "H 3.599 -0.226 -1.643", "H -0.275 0.007 -1.676", "H 0.283 -1.245 -2.727", "H -0.595 -2.898 -4.132", "H -0.697 -3.336 -2.653", "H 1.453 -0.480 -1.894", "H 2.965 -0.301 -0.223"], "the products' complex": ["C -0.114 -1.919 -1.869", "Si -0.477 -1.802 -0.053", "C 0.671 -2.844 0.968", "C -2.265 -2.119 0.334", "O 0.354 3.423 -0.859", "Si 0.669 2.343 -2.028", "O -0.786 1.746 -2.539", "O 1.437 3.171 -3.205", "O 1.634 1.117 -1.534", "O -0.367 0.024 2.869", "P -0.539 0.795 1.524", "O -2.077 1.015 1.447", "O 0.274 2.046 1.433", "O -0.126 -0.165 0.345", "O 2.971 1.458 1.671", "O 2.094 -0.492 3.364", "O -2.978 1.511 -0.882", "H -0.766 -1.246 -2.447", "H -0.294 -2.950 -2.215", "H 0.934 -1.663 -2.087", "H 0.564 -3.906 0.693", "H 1.720 -2.550 0.800", "H 0.450 -2.744 2.043", "H -2.921 -1.442 -0.236", "H -2.478 -1.991 1.406", "H -2.519 -3.156 0.057", "H -0.789 0.975 -3.128", "H 1.554 2.766 -4.078", "H 1.245 0.542 -0.847", "H 0.610 -0.205 3.109", "H -2.453 1.226 0.507", "H 0.287 3.031 0.051", "H 2.045 1.761 1.517", "H 3.272 1.144 0.804", "H 2.538 0.145 2.744", "H 2.300 -1.374 3.017", "H -3.467 0.734 -1.199", "H -2.208 1.598 -1.495"]}, "run_times": ["search by a learned potential (OrbMol-v2) plus a model of solvation (38 atoms): 1,080 s on 32 vCPUs (AMD EPYC).", "convergence of saddles, with the descents to their ends, by B3LYP-D4 in C-PCM water, in PySCF (38 atoms): 1,953 s on 16 vCPUs (AMD EPYC).", "relaxation of the lowest candidates by B3LYP-D4 in C-PCM water, in PySCF, 2 runs (38 atoms): 1,240 to 1,327 s each on 16 vCPUs (AMD EPYC).", "vibrations by B3LYP-D4 in C-PCM water, in PySCF, 6 runs (38 atoms): 864 to 1,249 s each on 32 vCPUs (AMD EPYC, Intel Xeon).", "search by a learned potential (OrbMol-v2) plus a model of solvation, 3 runs (17 to 21 atoms): 193 to 428 s each on 16 vCPUs (AMD EPYC, Intel Xeon).", "relaxation of the lowest candidates by B3LYP-D4 in C-PCM water, in PySCF, 2 runs (20 to 21 atoms): 252 to 327 s each on 8 vCPUs (AMD EPYC, Intel Xeon).", "vibrations by B3LYP-D4 in C-PCM water, in PySCF, 3 runs (17 to 21 atoms): 212 to 511 s each on 16 vCPUs (AMD EPYC).", "relaxation of the lowest candidates by B3LYP-D4 in C-PCM water, in PySCF, 3 runs (8 to 17 atoms): 57 to 276 s each on 4 vCPUs (AMD EPYC).", "search by a learned potential (OrbMol-v2) plus a model of solvation, 2 runs (8 to 9 atoms): 161 to 208 s each on 4 vCPUs (AMD EPYC).", "vibrations by B3LYP-D4 in C-PCM water, in PySCF, 2 runs (8 to 9 atoms): 62 to 79 s each on 4 vCPUs (AMD EPYC).", "def2-TZVPD single points in PySCF, in four functionals in SMD water, and in ωB97M-V also in C-PCM and a vacuum, 3 runs (38 atoms): 760 to 830 s each on 16 vCPUs (AMD EPYC).", "def2-TZVPD single points in PySCF, in four functionals in SMD water, and in ωB97M-V also in C-PCM and a vacuum, 5 runs (8 to 21 atoms): 118 to 441 s each on 4 vCPUs (AMD EPYC, Intel Xeon)."]}